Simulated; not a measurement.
{"material": "amorphous Al₄₁Sr₂₃Lu₁₉Hf₁₇ oxynitride with 35% N", "family": "amorphous high-κ oxides", "design": {"base": "Al", "second": "Sr", "second_percent": 23, "third": "Lu", "third_percent": 19, "fourth": "Hf", "fourth_percent": 17, "nitrogen": 35}, "nominal_atomic_percent": {"Al": 18.21, "Hf": 7.55, "Lu": 8.44, "N": 19.45, "O": 36.12, "Sr": 10.22}, "method": "One cell of this glass, which learned potentials quenched from the melt and DFT then relaxed. One cell's values scatter about the glass's. Springs kept the hot anions from pairing. So fast a quench leaves more disorder than a real glass has, and the composition may really crystallise or unmix. VASP then calculated the cells in r²SCAN+rVV10 at one k-point, without spin. A cell counts as relaxed if no force is over 0.15 eV/Å. A learned potential proposes how the ions follow a strain or a field, and directions in which it slides are pinned. That can leave one cell's modulus a fifth too high. The moduli are Voigt's averages, an upper bound. Neighbours are counted within 1.32 times the cation's usual distance to its three nearest anions, and their means are over the cations. The mean bond length averages each kind of bond's median. The formation energy is from the elements' crystals and molecules, whose runs had their own cutoff and k-meshes, with no correction. The electrons' responses are plain r²SCAN's. The spectrum is of independent electrons on a finer mesh, with the empty bands raised by HSE06's shift. Tauc's line is fitted where α is 30,000 to 200,000 per cm, and no gap is given where it ends well below the cells' lowest transitions. The index is at 633 nm, from ε∞ in a finite field, with that spectrum's dispersion.", "check_against_measurements": {"summary": "Against measurements on dense films and bulk glasses of oxides and oxynitrides, this method's mean error, and its root-mean-square error in a change, were: density 1% low and 5% (45 cases); Young's modulus 18% low and 21% (29 cases); index 1% high and 3% (34 cases); dielectric constant κ 3% low and 37% (76 cases); Tauc gap 13% low and 23% (31 cases, and 1 with no value). Over amorphous materials of all sorts, they were 1% high and 2% for 50 bond lengths, and 1% high and 13% for 53 coordination numbers. No formation energy or thermal conductivity was compared.", "properties": {"density": {"bar": "met", "least_change_taken_as_resolved": "12%"}, "Young's modulus": {"bar": "missed, with an error in a change of 21% (23% among films), against a bar of 11% and 64% for predicting no change", "least_change_taken_as_resolved": "26%"}, "refractive index": {"bar": "missed, with an error in a change of 4.1% among films, against a bar of 3.5% and 19% for predicting no change", "least_change_taken_as_resolved": "7%"}, "dielectric constant κ": {"bar": "missed, with an error in a change of 37% (45% among films), against a bar of 15% and 90% for predicting no change", "least_change_taken_as_resolved": "57%"}, "Tauc gap": {"bar": "missed, with an error in a change of 23%, against a bar of 9% and 39% for predicting no change", "least_change_taken_as_resolved": "26%"}, "mean bond length": {"bar": "missed, with an error in a change of 2.7% among films, against a bar of 2% and 22% for predicting no change", "least_change_taken_as_resolved": "4%"}, "mean coordination number": {"bar": "missed, with an error in a change of 13% (15% among films), against a bar of 10% and 69% for predicting no change", "least_change_taken_as_resolved": "17%"}}}, "atoms_in_the_cell": {"Al": 19, "Hf": 8, "Lu": 9, "N": 20, "O": 38, "Sr": 10}, "density_g_per_cm3": 6.005, "youngs_modulus_gpa": 104.566, "mean_coordination": 5.152, "mean_bond_length_angstrom": 2.185, "formation_energy_ev_per_atom": -2.69, "static_dielectric_constant": 14.327, "refractive_index": 2.016, "tauc_gap_ev": 3.898, "bulk_modulus_gpa": 83.961, "shear_modulus_gpa": 40.453, "electronic_dielectric_constant": 3.898, "hse06_gap_between_levels_at_gamma_ev": 3.184, "failures": [], "structure_from_the_learned_potential": {"cubic_cell_side_angstrom": 11.399, "positions_angstrom": {"Al": [[4.346, 3.154, 0.813], [2.592, 11.088, 7.27], [9.656, 2.078, 2.681], [10.129, 7.486, 2.625], [4.663, 9.027, 9.176], [3.175, 6.487, 7.161], [0.917, 5.602, 9.398], [0.787, 4.419, 6.794], [0.737, 9.623, 5.944], [2.072, 4.097, 0.275], [5.239, 3.226, 3.938], [6.033, 11.238, 3.735], [10.627, 10.335, 8.556], [10.859, 2.944, 11.215], [11.302, 10.526, 3.046], [2.032, 3.446, 4.784], [1.051, 6.877, 5.041], [7.007, 7.108, 11.188], [9.06, 1.246, 9.689]], "Hf": [[1.083, 1.613, 1.716], [10.769, 10.829, 0.165], [5.835, 4.537, 6.424], [9.987, 7.538, 10.78], [7.505, 10.103, 9.804], [7.349, 6.485, 3.866], [3.438, 2.544, 6.982], [4.837, 5.951, 2.196]], "Lu": [[8.451, 9.616, 1.679], [1.75, 8.904, 9.257], [7.087, 1.004, 0.678], [0.658, 2.061, 8.862], [3.793, 6.625, 10.47], [11.392, 5.005, 2.643], [11.225, 1.321, 5.395], [9.324, 4.747, 8.925], [3.082, 0.227, 4.103]], "N": [[0.779, 3.969, 10.308], [0.337, 1.184, 11.056], [3.82, 3.609, 5.154], [2.714, 2.396, 0.878], [5.629, 7.677, 10.155], [11.14, 9.368, 10.167], [1.331, 2.707, 6.439], [9.832, 2.394, 4.424], [8.171, 8.587, 11.205], [10.639, 9.302, 1.802], [6.58, 4.492, 4.493], [0.876, 10.347, 7.671], [5.313, 2.919, 7.54], [8.864, 11.328, 11.104], [10.458, 6.511, 1.04], [11.053, 10.588, 4.822], [6.616, 6.291, 1.417], [1.94, 5.33, 7.862], [10.926, 3.124, 1.641], [9.252, 2.996, 10.242]], "O": [[8.181, 6.051, 10.289], [1.646, 6.928, 10.349], [3.844, 4.598, 11.224], [6.773, 10.577, 5.157], [5.377, 7.128, 3.677], [4.532, 10.278, 3.438], [9.303, 5.751, 3.394], [3.452, 7.752, 8.417], [4.933, 6.191, 6.986], [3.769, 7.204, 1.145], [2.71, 7.076, 5.554], [6.894, 10.943, 2.221], [7.445, 0.874, 9.079], [1.56, 2.056, 3.782], [1.577, 11.074, 2.455], [10.68, 6.357, 9.244], [0.121, 7.966, 6.025], [2.567, 1.317, 8.501], [0.358, 7.143, 3.427], [0.89, 4.975, 4.982], [5.27, 1.448, 3.809], [5.935, 10.756, 10.902], [4.855, 3.87, 2.322], [3.695, 0.744, 6.207], [2.452, 10.113, 5.576], [9.0, 9.665, 8.23], [7.582, 7.174, 5.658], [6.2, 9.533, 8.276], [3.727, 10.345, 8.359], [10.317, 0.745, 8.509], [3.308, 9.32, 10.669], [10.59, 4.13, 7.393], [10.479, 0.506, 2.209], [7.561, 4.757, 7.604], [5.499, 2.207, 11.36], [8.541, 8.202, 3.227], [8.122, 2.333, 1.871], [1.82, 5.172, 1.663]], "Sr": [[8.457, 4.619, 1.126], [9.077, 4.323, 5.463], [4.987, 9.271, 1.172], [6.073, 0.358, 7.118], [4.62, 8.643, 5.353], [8.869, 9.304, 5.593], [1.45, 7.763, 1.287], [7.069, 7.216, 8.027], [6.531, 3.298, 9.498], [3.66, 0.486, 10.497]]}}, "structure_relaxed_by_dft": {"cubic_cell_side_angstrom": 11.345, "positions_angstrom": {"Al": [[4.262, 3.136, 0.774], [2.585, 11.093, 7.264], [9.609, 2.068, 2.751], [10.115, 7.485, 2.605], [4.638, 8.962, 9.124], [3.191, 6.393, 7.121], [0.881, 5.559, 9.268], [0.806, 4.244, 6.692], [0.729, 9.636, 5.96], [2.035, 4.08, 0.145], [5.255, 3.219, 3.875], [5.966, 11.176, 3.697], [10.549, 10.3, 8.546], [10.728, 2.921, 11.194], [11.214, 10.567, 3.113], [2.16, 3.456, 4.713], [1.078, 6.858, 5.031], [6.974, 7.048, 11.126], [8.979, 1.224, 9.66]], "Hf": [[1.094, 1.659, 1.739], [10.725, 10.776, 0.213], [5.817, 4.492, 6.321], [9.929, 7.463, 10.638], [7.426, 10.031, 9.723], [7.35, 6.486, 3.833], [3.457, 2.572, 7.002], [4.829, 5.936, 2.28]], "Lu": [[8.386, 9.538, 1.632], [1.749, 8.883, 9.188], [7.08, 1.005, 0.665], [0.658, 2.053, 8.912], [3.749, 6.607, 10.453], [0.052, 5.008, 2.604], [10.854, 1.281, 5.903], [9.295, 4.615, 8.869], [3.038, 0.316, 4.132]], "N": [[0.661, 3.96, 10.216], [0.254, 1.192, 10.963], [3.927, 3.696, 5.189], [2.638, 2.369, 0.656], [5.606, 7.632, 10.093], [11.065, 9.307, 10.136], [1.404, 2.569, 6.216], [9.818, 2.339, 4.505], [8.14, 8.511, 11.09], [10.596, 9.304, 1.879], [6.605, 4.483, 4.374], [0.84, 10.4, 7.671], [5.361, 2.891, 7.504], [8.82, 11.227, 11.045], [10.418, 6.537, 0.991], [10.974, 10.645, 4.898], [6.589, 6.283, 1.435], [1.942, 5.187, 7.77], [10.832, 3.124, 1.669], [9.095, 2.948, 10.287]], "O": [[8.121, 5.957, 10.218], [1.589, 6.87, 10.226], [3.833, 4.536, 11.031], [6.712, 10.485, 5.104], [5.395, 7.172, 3.715], [4.448, 10.256, 3.431], [9.304, 5.732, 3.342], [3.429, 7.686, 8.351], [4.956, 6.124, 6.994], [3.745, 7.138, 1.214], [2.741, 7.023, 5.53], [6.822, 10.863, 2.192], [7.365, 0.836, 9.082], [1.958, 2.277, 3.468], [1.538, 11.09, 2.503], [10.597, 6.305, 9.054], [0.17, 7.961, 6.034], [2.588, 1.362, 8.489], [0.393, 7.147, 3.419], [0.914, 4.948, 4.941], [5.238, 1.448, 3.792], [5.87, 10.648, 10.845], [4.747, 3.858, 2.291], [3.755, 0.753, 6.237], [2.434, 10.106, 5.609], [8.94, 9.623, 8.183], [7.65, 7.079, 5.657], [6.12, 9.475, 8.164], [3.615, 10.271, 8.406], [10.183, 0.793, 8.373], [3.259, 9.184, 10.688], [10.609, 3.792, 7.385], [10.43, 0.552, 2.188], [7.586, 4.688, 7.515], [5.458, 2.184, 11.331], [8.524, 8.165, 3.228], [8.06, 2.302, 1.965], [1.82, 5.159, 1.522]], "Sr": [[8.407, 4.568, 1.169], [9.084, 4.367, 5.413], [4.944, 9.209, 1.219], [6.126, 0.426, 7.036], [4.605, 8.677, 5.406], [8.802, 9.255, 5.569], [1.437, 7.8, 1.22], [7.079, 7.14, 7.988], [6.424, 3.389, 9.518], [3.655, 0.454, 10.474]]}}, "run_times": ["melt and quench on the learned potential PET-MAD-S 1.6 (with VASP's single points, to correct its pressure), 6 runs (97 to 104 atoms): 8,535 to 11,217 s each on 4 vCPUs (AMD EPYC).", "r²SCAN+rVV10 relaxation in VASP, 6 runs (97 to 104 atoms): 1,278 to 5,784 s each on 16 vCPUs (AMD EPYC, Intel Xeon).", "r²SCAN response to a field in VASP, 4 runs (99 to 104 atoms): 1,609 to 2,867 s each on 16 vCPUs (AMD EPYC, Intel Xeon).", "r²SCAN+rVV10 force constants in VASP, 4 runs (99 to 104 atoms): 974 to 1,330 s each on 16 vCPUs (AMD EPYC).", "r²SCAN+rVV10 elastic constants in VASP, 6 runs (97 to 104 atoms): 1,263 to 3,114 s each on 16 vCPUs (AMD EPYC, Intel Xeon).", "HSE06 levels in VASP, 4 runs (99 to 104 atoms): 453 to 728 s each on 16 vCPUs (AMD EPYC).", "r²SCAN optical spectrum in VASP, 4 runs (99 to 104 atoms): 975 to 1,213 s each on 16 vCPUs (AMD EPYC, Intel Xeon)."]}